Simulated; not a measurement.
{"reaction": "[Co(H₂O)₆]²⁺ + C₇H₆N₂ ⇌ [Co(C₇H₆N₂)(H₂O)₅]²⁺ + H₂O", "what": "Binding of C₇H₆N₂, to give Co(II) with 1 × benzimidazole, at a net charge of +2", "ligand": {"name": "benzimidazole", "as_a_neutral_molecule": "C₇H₆N₂", "SMILES_without_its_movable_protons,_and_with_its_donors_numbered": "c12ccccc1[n-:1]c[n:2]2"}, "about": "An equilibrium in water at 25 °C and infinite dilution, of the sort that decides what wet etches, cleans and polishes dissolve and keep in solution. A complex here has one central atom, and is given in its lowest form found, with whatever number of bound waters that has. Ions and ligands are crossed to fill series, so many of these species would really precipitate, polymerise or react further, or form too slowly to be seen, and none of that is considered.", "series": ["Binding of C₇H₆N₂, to give M(II) with 1 × benzimidazole, at a net charge of +2", "Binding of L, with a charge of 0, to give Co(II) with 1 × L, at a net charge of +2", "Binding of C₇H₆N₂, to give Co(II) with n × benzimidazole, at a net charge of +2"], "method": {"solvent": "There are two models of the water, both inside a continuum. The fuller one gives each solute 12 explicit outer waters, beyond any that are bound to its centre. The other has no outer waters. The continuum has no hydrogen bonds, and hydrates small or highly charged ions too weakly, so without outer waters a reaction that neutralises charge is often too favourable by many powers of ten.", "structures": "The learned potential OrbMol-v2, with a cheap continuum and corrections from DFT, searched the number of bound waters, the donors, the protons' places, the shape and the conformation. The lowest forms were then relaxed in B3LYP-D4 by PySCF, in C-PCM water with SMD's radii, with def2-SVP on H to F, def2-TZVP on heavier atoms (less the main groups' f functions), and diffuse functions on N, chalcogens and halogens. They were ranked by their free energy in ωB97M-V, the main method, less 8 kJ/mol for each bound water, which is our estimate of its gain from outer waters. The lowest was given outer waters, as were any close second and any likely form with one or two more bound waters, which may last only among outer ones. The lowest of those was then taken, by that method and the potential's vibrations, or by DFT's own where those were in doubt. It's used in every method. The model with no outer waters uses the form from which that cluster was begun, which needn't be its own lowest. Except under its clusters, a species is described below as it is with no outer waters.", "outer_waters": "The learned potential searched about 250 arrangements of the outer waters on that form, and B3LYP-D4 relaxed the whole of the likeliest cluster in which the solute keeps its protons and ligands. Its vibrations are from one-sided differences of DFT's forces, less the potential's estimate of their anharmonic error. A solute X has the chemical potential of X(H₂O)₁₂, less that of (H₂O)₁₂ at a twelfth of the liquid's concentration. One minimum so stands for the liquid's many arrangements. Bound waters may come off as it relaxes, which leaves more than 12 outer ones, and those further ones are subtracted at water's own chemical potential. The solute's conformation isn't searched again among the waters, so it may keep an inner hydrogen bond that they would really open. A free ligand, or an ion with only water's ligands, usually has the mean of two or three independent searches. Any CCSD(T) value with outer waters is ωB97M-V's, plus what CCSD(T) changes in the reaction without them, in which each proton is for this counted as H₃O⁺ less H₂O. There is none if a species has another form among the waters.", "free_energies": "All methods share the terms for nuclear motion: a rigid rotor with B3LYP-D4's unscaled harmonic vibrations, from differences of its forces, with Grimme's free-rotor entropy for modes under about 100 cm⁻¹. Small imaginary wavenumbers, which waters' nearly free turns often give, count as real. The terms include the spin's multiplicity and the symmetry number, which for a complex and its clusters is that of its donors on the nearest ideal polyhedron, halved if it's chiral and its ligand isn't. A linear complex has the whole molecule's, if that is larger. Other forms, conformers and orbital degeneracy aren't counted. Solutes are at 1 mol/L, and water is the pure liquid.", "energies": "Final energies are single points by PySCF, in the def2-TZVPD basis with density fitting, in SMD's continuum of water at 25 °C, with SMD18's radii for Br and I and at least 2 Å for each metal. Elements past Kr have def2's scalar-relativistic core potentials, and there is no other relativity, no spin–orbit coupling and no counterpoise correction. The second continuum is C-PCM, with 1.2 times the van der Waals radii (1.32 Å for H, and at least 2.4 Å for metals) and no surface tensions. The values in a vacuum are on the same structures. There most ions with two or more negative charges don't bind their last electrons, which only the basis holds in. Open shells are unrestricted. Several fillings of the centre's open shell were tried where its levels lie close.", "water": "With outer waters, a water molecule's chemical potential is the step from (H₂O)₁₂ to (H₂O)₁₃, by the means of about 16 searches of each. Without them, it's that of one molecule in the continuum, at 55.34 mol/L.", "properties": "Charges, spins and Wiberg's bond orders are of ωB97M-V's orbitals in SMD, in intrinsic atomic orbitals that are built on the free atoms' Hartree–Fock orbitals. The frontier levels are that calculation's too, where the lowest empty one is often a diffuse state, and the dipole is about the centre of mass.", "tests": "Of 464 species that were searched again with twice the starts, 13 came out over 14 kJ/mol lower with outer waters, which is 2.5 powers of ten in a constant, and 13 as much higher. The largest fall was 25 kJ/mol. Of 925 searches of outer waters on ions that had several, 1 ended over 25 kJ/mol above their middle one, or the lower of two. Such a stray is left out, but wouldn't be noticed in a complex with a ligand, which nearly always has only one. In 189 reactions with no outer waters, ωB97M-V/def2-QZVPPD was 2.9 kJ/mol from the main method on average (4.2% of their free energies' mean size). In 189 reactions with no outer waters, ωB97M-V by Psi4 was 0.9 kJ/mol from the main method on average (1.3% of their free energies' mean size).", "runs": "The runs below include those on rival forms, whose warnings needn't apply to the forms that are used."}, "results": [{"model": "with 12 outer waters", "equation": "[Co(H₂O)₆]²⁺ + C₇H₆N₂ ⇌ [Co(C₇H₆N₂)(H₂O)₅]²⁺ + H₂O", "known_error": "Against 553 binding constants that were measured, or follow from measured constants, ωB97M-V's values with 12 outer waters were 2.5 powers of ten off on average (50% of their mean size), with a mean error of +1.8. The other methods' average misses were: PBE0-D3(BJ) 3.3, r²SCAN-D4 2.9, CCSD(T) 2.5 (on 131). Between like-charged cases that differ only in the ion or the ligand, the 2741 changes were off by 67% of their measured mean size, and 92% of the 1754 of a power of ten or more had the right sign. Within one oxidation state, the 2708 changes were off by 67% of their measured mean size, and 92% of the 1736 of a power of ten or more had the right sign. The check of ωB97M-V, whose marks were 2 powers of ten, 50% and 85%, was missed. For the 270 with a ligand that we class, like this one, as binding by one donor, the mean error was +0.3, with a standard deviation of 1.9. For the 78 with this case's charges, the mean error was +2.4, with a standard deviation of 1.8. For the 52 with this ion, the mean error was +2.8, with a standard deviation of 2.4. Too few have this ligand to give an error for those.", "scatter": "Independent searches of one solute's outer waters scatter by about 6 kJ/mol, which here is a standard deviation of about 1.3 in the value.", "log₁₀ K of binding": {"ωB97M-V": 4.5, "PBE0-D3(BJ)": 3.8, "r²SCAN-D4": 3.6}, "agreement": "The 3 methods agree in sign, and span 0.9, or 20% of ωB97M-V's value. They share the structures and the model of the water, whose errors aren't in that spread."}, {"model": "with no outer waters", "equation": "[Co(H₂O)₆]²⁺ + C₇H₆N₂ ⇌ [Co(C₇H₆N₂)(H₂O)₅]²⁺ + H₂O", "known_error": "Against 553 binding constants that were measured, or follow from measured constants, ωB97M-V's values with no outer waters were 9.3 powers of ten off on average (185% of their mean size), with a mean error of +9.3. The other methods' average misses were: PBE0-D3(BJ) 10.0, r²SCAN-D4 10.1, LC-ωPBE-D3(BJ) 10.4, CCSD(T) 9.1 (on 188). Between like-charged cases that differ only in the ion or the ligand, the 2741 changes were off by 121% of their measured mean size, and 93% of the 1754 of a power of ten or more had the right sign. Within one oxidation state, the 2708 changes were off by 120% of their measured mean size, and 93% of the 1736 of a power of ten or more had the right sign. The check of ωB97M-V, whose marks were 2 powers of ten, 50% and 85%, was missed. For the 270 with a ligand that we class, like this one, as binding by one donor, the mean error was +6.9, with a standard deviation of 5.1. For the 78 with this case's charges, the mean error was +4.3, with a standard deviation of 3.5. For the 52 with this ion, the mean error was +7.8, with a standard deviation of 5.1. Too few have this ligand to give an error for those.", "log₁₀ K of binding": {"ωB97M-V": 1.9, "PBE0-D3(BJ)": 2.3, "r²SCAN-D4": 2.1, "LC-ωPBE-D3(BJ)": 3.1}, "agreement": "The 4 methods agree in sign, and span 1.2, or 63% of ωB97M-V's value. They share the structures and the model of the water, whose errors aren't in that spread.", "in_another_continuum": {"ωB97M-V in C-PCM": 2.2}}], "free_energy's_parts_kJ_per_mol": {"ωB97M-V energy in a vacuum": -144.1, "ωB97M-V SMD solvation": 107.3, "B3LYP-D4 nuclear motion, with spin and symmetry": 26.0, "total with no outer waters": -10.8, "ωB97M-V change to the model with outer waters": -15.0, "total with 12 outer waters": -25.8}, "species": [{"species": "[Co(H₂O)₆]²⁺", "spin": "quartet", "spins_tried": ["quartet"], "ωB97M-V_⟨S²⟩": 3.754, "coordination_number": 6, "shape": "octahedral", "bonds_to_the_centre": [{"donor": "H₂O", "B3LYP-D4_lengths_Å": [2.112, 2.113, 2.113, 2.126, 2.126, 2.126], "ωB97M-V_bond_orders": [0.16, 0.16, 0.16, 0.16, 0.16, 0.16]}], "ωB97M-V_charges_e": {"Co": 1.44, "H₂O, on average": 0.09}, "ωB97M-V_spin_on_the_centre": 2.8, "most_positive_proton": {"on": "O", "ωB97M-V_charge_e": 0.436, "B3LYP-D4_bond_length_Å": 0.971}, "ωB97M-V_levels_eV": {"highest filled": -10.672, "lowest empty": 0.311}, "ωB97M-V_dipole_D": 8.37, "ωB97M-V_SMD_solvation_energy_kJ_per_mol": -928.8, "B3LYP-D4_zero_point_energy_kJ_per_mol": 384.8, "B3LYP-D4_symmetric_stretch_of_the_bonds_to_the_centre_cm⁻¹": 346, "symmetry_number": 24, "searched": {"relaxations by the learned potential": 396, "constitutions ranked by DFT": 13, "forms that DFT began to relax": 12}, "other_forms": [{"form": "[Co(H₂O)₅]²⁺", "spin": "quartet", "shape": "trigonal bipyramidal", "donors": {"H₂O": 5}, "free_energy_above_it_with_no_outer_waters_kJ_per_mol": {"ωB97M-V": 27.5, "PBE0-D3(BJ)": 23.6, "r²SCAN-D4": 29.8, "LC-ωPBE-D3(BJ)": 21.7}}], "its_clusters_with_outer_waters": [{"hydrogen_bonds_given_to_the_outer_waters": 12, "hydrogen_bonds_taken_from_them": 6, "ωB97M-V_charge_on_them_e": 0.52, "B3LYP-D4_bonds_to_the_centre_Å": {"H₂O": [2.138, 2.142, 2.143, 2.153, 2.156, 2.156]}, "ωB97M-V_chemical_potential_less_that_with_no_outer_waters_kJ_per_mol": -12.3}, {"hydrogen_bonds_given_to_the_outer_waters": 12, "hydrogen_bonds_taken_from_them": 3, "ωB97M-V_charge_on_them_e": 0.63, "B3LYP-D4_bonds_to_the_centre_Å": {"H₂O": [2.072, 2.134, 2.137, 2.148, 2.15, 2.172]}, "ωB97M-V_chemical_potential_less_that_with_no_outer_waters_kJ_per_mol": -23.4}, {"hydrogen_bonds_given_to_the_outer_waters": 12, "hydrogen_bonds_taken_from_them": 4, "ωB97M-V_charge_on_them_e": 0.59, "B3LYP-D4_bonds_to_the_centre_Å": {"H₂O": [2.073, 2.13, 2.151, 2.156, 2.162, 2.167]}, "ωB97M-V_chemical_potential_less_that_with_no_outer_waters_kJ_per_mol": -14.9}]}, {"species": "C₇H₆N₂", "spin": "singlet", "the_ligands'_movable_protons_are_on": {"ring N": 1}, "most_positive_proton": {"on": "N", "ωB97M-V_charge_e": 0.364, "B3LYP-D4_bond_length_Å": 1.017}, "ωB97M-V_most_negative_donor's_charge_e": -0.49, "ωB97M-V_levels_eV": {"highest filled": -8.645, "lowest empty": 1.216}, "ωB97M-V_dipole_D": 5.38, "ωB97M-V_SMD_solvation_energy_kJ_per_mol": -44.0, "B3LYP-D4_zero_point_energy_kJ_per_mol": 311.4, "symmetry_number": 1, "searched": {"relaxations by the learned potential": 132, "constitutions ranked by DFT": 1, "forms that DFT began to relax": 1}, "its_clusters_with_outer_waters": [{"hydrogen_bonds_given_to_the_outer_waters": 1, "hydrogen_bonds_taken_from_them": 2, "ωB97M-V_charge_on_them_e": -0.07, "ωB97M-V_chemical_potential_less_that_with_no_outer_waters_kJ_per_mol": 14.3}, {"hydrogen_bonds_given_to_the_outer_waters": 1, "hydrogen_bonds_taken_from_them": 1, "ωB97M-V_charge_on_them_e": -0.07, "ωB97M-V_chemical_potential_less_that_with_no_outer_waters_kJ_per_mol": 15.7}, {"hydrogen_bonds_given_to_the_outer_waters": 1, "hydrogen_bonds_taken_from_them": 2, "ωB97M-V_charge_on_them_e": -0.07, "ωB97M-V_chemical_potential_less_that_with_no_outer_waters_kJ_per_mol": 17.4}]}, {"species": "[Co(C₇H₆N₂)(H₂O)₅]²⁺", "spin": "quartet", "spins_tried": ["quartet"], "ωB97M-V_⟨S²⟩": 3.755, "coordination_number": 6, "shape": "octahedral", "opposite_each_other": ["H₂O and H₂O", "H₂O and H₂O", "H₂O and ring N of C₇H₆N₂"], "bonds_to_the_centre": [{"donor": "ring N of C₇H₆N₂", "B3LYP-D4_lengths_Å": [2.072], "ωB97M-V_bond_orders": [0.23]}, {"donor": "H₂O", "B3LYP-D4_lengths_Å": [2.128, 2.136, 2.151, 2.154, 2.159], "ωB97M-V_bond_orders": [0.16, 0.15, 0.15, 0.15, 0.15]}], "ωB97M-V_charges_e": {"Co": 1.42, "C₇H₆N₂": 0.14, "H₂O, on average": 0.09}, "ωB97M-V_spin_on_the_centre": 2.79, "the_ligands'_movable_protons_are_on": {"ring N": 1}, "most_positive_proton": {"on": "O", "ωB97M-V_charge_e": 0.434, "B3LYP-D4_bond_length_Å": 0.971}, "ωB97M-V_levels_eV": {"highest filled": -8.986, "lowest empty": 0.411}, "ωB97M-V_dipole_D": 16.55, "ωB97M-V_SMD_solvation_energy_kJ_per_mol": -834.8, "B3LYP-D4_zero_point_energy_kJ_per_mol": 641.0, "symmetry_number": 4, "searched": {"relaxations by the learned potential": 176, "constitutions ranked by DFT": 8, "forms that DFT began to relax": 9}, "other_forms": [{"form": "[Co(C₇H₆N₂)(H₂O)₄]²⁺", "spin": "quartet", "shape": "trigonal bipyramidal", "donors": {"ring N of C₇H₆N₂": 1, "H₂O": 4}, "the_ligands'_movable_protons_are_on": {"ring N": 1}, "free_energy_above_it_with_no_outer_waters_kJ_per_mol": {"ωB97M-V": 19.3, "PBE0-D3(BJ)": 13.6, "r²SCAN-D4": 20.2, "LC-ωPBE-D3(BJ)": 11.9}}], "B3LYP-D4_harmonic_wavenumbers_cm⁻¹": "30i 48 51 79 101 114 129 134 138 146 154 156 162 176 186 194 202 210 229 242 276 286 306 317 331 383 402 406 411 432 444 450 541 557 574 578 586 596 600 615 643 662 771 796 801 891 896 907 980 990 1019 1034 1123 1142 1152 1213 1271 1300 1336 1407 1441 1489 1528 1542 1584 1585 1587 1591 1598 1644 1680 3186 3198 3210 3228 3272 3596 3750 3752 3752 3754 3755 3827 3827 3828 3829 3831", "B3LYP-D4_atoms_Å": "Co 0.000 0.000 0.000; C -1.837 2.793 2.735; C -2.351 4.058 3.037; C -2.353 4.994 2.004; C -1.860 4.675 0.719; C -1.350 3.412 0.424; C -1.340 2.460 1.454; N -0.902 1.137 1.479; C -1.126 0.700 2.710; N -1.681 1.647 3.495; H -2.730 4.296 4.033; H -2.744 5.997 2.192; H -1.882 5.438 -0.062; H -0.978 3.171 -0.572; H -0.896 -0.301 3.071; O -1.328 0.754 -1.526; O -1.345 -1.624 0.443; O 1.443 1.482 -0.499; O 1.403 -0.899 1.336; O 0.934 -1.199 -1.521; H 1.112 2.275 -0.951; H 1.014 -1.433 2.048; H -1.208 -2.430 -0.080; H -1.454 0.138 -2.265; H 0.688 -2.138 -1.535; H -2.286 -1.409 0.344; H -1.934 1.526 4.474; H 2.057 -1.475 0.909; H 0.823 -0.890 -2.435; H 2.184 1.165 -1.041; H -2.223 0.976 -1.221", "its_clusters_with_outer_waters": [{"hydrogen_bonds_given_to_the_outer_waters": 9, "hydrogen_bonds_taken_from_them": 1, "ωB97M-V_charge_on_them_e": 0.58, "B3LYP-D4_bonds_to_the_centre_Å": {"ring N of C₇H₆N₂": [2.099], "H₂O": [2.113, 2.133, 2.148, 2.174, 2.186]}, "ωB97M-V_chemical_potential_less_that_with_no_outer_waters_kJ_per_mol": -25.1}], "the_first_cluster's_B3LYP-D4_atoms_Å": "Co 0.000 0.000 0.000; C -1.133 2.837 3.085; C -1.433 4.140 3.495; C -1.307 5.141 2.534; C -0.895 4.850 1.214; C -0.597 3.550 0.811; C -0.723 2.530 1.767; N -0.503 1.158 1.677; C -0.763 0.667 2.877; N -1.143 1.625 3.753; H -1.748 4.357 4.517; H -1.530 6.175 2.807; H -0.806 5.666 0.494; H -0.278 3.332 -0.207; H -0.692 -0.383 3.153; O -1.528 1.013 -1.091; O -1.519 -1.442 0.626; O 1.490 1.304 -0.736; O 1.477 -1.075 1.129; O 0.404 -1.281 -1.710; H 1.154 1.891 -1.457; H 1.110 -1.608 1.851; H -1.719 -2.033 -0.138; H -1.715 0.725 -2.018; H -0.363 -1.891 -1.857; H -2.337 -0.920 0.771; H -1.387 1.469 4.728; H 2.008 -1.694 0.572; H 0.531 -0.755 -2.545; H 2.287 0.852 -1.116; H -2.366 0.926 -0.592; O 0.659 2.744 -2.891; H -0.264 2.997 -3.129; H 1.249 3.464 -3.211; O -2.002 0.355 -3.698; H -1.108 0.087 -3.991; H -2.572 -0.444 -3.743; O 2.352 4.750 -3.755; H 2.915 5.073 -3.034; H 2.979 4.447 -4.432; O -1.480 -5.592 -1.865; H -1.461 -6.026 -0.997; H -0.639 -5.844 -2.279; O 2.705 -2.406 -0.881; H 2.873 -3.348 -1.034; H 1.852 -2.186 -1.333; O -1.962 3.144 -3.693; H -2.531 3.465 -2.977; H -2.142 2.179 -3.743; O 3.474 -0.187 -4.542; H 3.795 -1.040 -4.876; H 3.887 0.477 -5.116; O -1.776 -2.860 -1.701; H -1.678 -3.839 -1.761; H -2.468 -2.601 -2.350; O -3.564 0.481 0.740; H -4.511 0.349 0.577; H -3.517 1.081 1.502; O 0.779 0.206 -3.933; H 0.811 1.140 -3.609; H 1.687 0.015 -4.254; O 3.712 0.055 -1.727; H 3.539 -0.868 -1.445; H 3.677 0.017 -2.707; O -3.604 -1.914 -3.581; H -3.714 -2.448 -4.384; H -4.507 -1.749 -3.264"}], "run_times": ["a search by a learned potential (OrbMol-v2, with a cheap continuum), with single points by B3LYP-D4 in C-PCM water in PySCF, 4 runs (3 to 22 atoms): 18 to 286 s each on 8 vCPUs (AMD EPYC).", "relaxation of the likeliest forms by B3LYP-D4 in C-PCM water, in PySCF, 2 runs (22 atoms): 819 to 1,046 s each on 8 vCPUs (AMD EPYC, Intel Xeon).", "a search by a learned potential (OrbMol-v2, with a cheap continuum), with single points and forces by B3LYP-D4 in C-PCM water in PySCF, 2 runs (22 to 31 atoms): 264 to 1,143 s each on 8 vCPUs (AMD EPYC).", "relaxation of the likeliest forms by B3LYP-D4 in C-PCM water, in PySCF, 2 runs (3 to 15 atoms): 17 to 69 s each on 4 vCPUs (AMD EPYC).", "vibrations by B3LYP-D4 in C-PCM water, in PySCF, 2 runs (3 to 15 atoms): 5 to 430 s each on 4 vCPUs (AMD EPYC).", "def2-TZVPD single points in PySCF, in four functionals in SMD water, and in ωB97M-V also in C-PCM and a vacuum, 6 runs (3 to 19 atoms): 11 to 529 s each on 4 vCPUs (AMD EPYC).", "vibrations by B3LYP-D4 in C-PCM water, in PySCF, 3 runs (16 to 28 atoms): 251 to 1,830 s each on 16 vCPUs (AMD EPYC, Intel Xeon).", "a search of outer waters by a learned potential (OrbMol-v2, with a cheap continuum), 7 runs (51 to 67 atoms): 938 to 1,903 s each on 32 vCPUs (AMD EPYC, Intel Xeon).", "relaxation with outer waters by B3LYP-D4 in C-PCM water, in PySCF, 6 runs (51 to 55 atoms): 860 to 1,806 s each on 16 vCPUs (AMD EPYC, Intel Xeon).", "vibrations with outer waters by B3LYP-D4 in C-PCM water, in PySCF, 21 runs (51 to 67 atoms): 1,119 to 3,497 s each on 32 vCPUs (AMD EPYC, Intel Xeon).", "def2-TZVPD single points in PySCF, in three functionals in SMD water, 6 runs (51 to 55 atoms): 798 to 1,709 s each on 16 vCPUs (AMD EPYC, Intel Xeon).", "relaxation of the likeliest forms by B3LYP-D4 in C-PCM water, in PySCF (31 atoms): 3,674 s on 16 vCPUs (Intel Xeon).", "def2-TZVPD single points in PySCF, in four functionals in SMD water, and in ωB97M-V also in C-PCM and a vacuum, 4 runs (28 to 31 atoms): 1,088 to 1,527 s each on 8 vCPUs (AMD EPYC, Intel Xeon).", "vibrations by B3LYP-D4 in C-PCM water, in PySCF (31 atoms): 1,310 s on 32 vCPUs (AMD EPYC).", "relaxation with outer waters by B3LYP-D4 in C-PCM water, in PySCF (67 atoms): 3,552 s on 32 vCPUs (AMD EPYC).", "def2-TZVPD single points in PySCF, in three functionals in SMD water (67 atoms): 1,978 s on 32 vCPUs (AMD EPYC)."]}